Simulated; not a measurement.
{"formula": "YPtAs", "space_group": "P6_3/mmc", "property": "thermal expansion", "method": {"name": "the quasi-harmonic approximation to first order (Grüneisen's relation), by finite displacements in r²SCAN", "program": "The DFT code for the forces and stresses, with our own scripts for the phonons and their sums", "known_error": "In our test of r²SCAN on 24 metals, mostly elements, the mean coefficient near 300 K was typically 10% from the measured one, and nine in ten were within 27%, while along an axis r²SCAN and PBEsol differed by up to 7 × 10⁻⁶/K in seven metals, and by 17 in a layered one."}, "notes": ["The phonons are frozen waves at 4 special wavevectors, in supercells of up to 48 atoms, with the crystal pulled and pushed by up to 0.8%.", "The modes and the stiffness are kept as at 0 K, so above 300 K a real crystal's coefficient usually rises further than these do.", "The full quasi-harmonic approximation, which lets the crystal soften as it swells, is no surer than the first order. Here the full approximation takes each frequency as a straight line in the strain. In our test on seven cubic crystals, a fifth to a third of its rise over the first-order value came from that simplification.", "In our test, a finer set of wavevectors typically moved the Grüneisen parameter of a group of modes by under 0.1, but by up to 0.4, and its mean frequency by up to 6%.", "The listed modes are at the volume of 0 K, and their Grüneisen parameters are for pressure from all sides. A single mode's is less sure than a group's, above all at a low frequency.", "In a metal the axes are much less sure than their mean.", "Left out are defects, melting and other changes of phase, and any anharmonicity beyond the modes' shift with strain.", "A mean coefficient is over the directions, and at one temperature unless a range is named. The bulk moduli are Reuss's bound. Those at 0 and 300 K are the static lattice's at those temperatures' volumes, so they have only the softening that comes from swelling. The modes are grouped by frequency, and their Grüneisen parameters are weighted by heat capacity. Those, the thermal pressures and any compliances are at the volume of 0 K with zero-point motion, and the mean coefficient is the thermal pressure over three times the modulus there.", "Wavevectors q are in the reciprocal axes of the conventional cell.", "The values leave out spin–orbit coupling."], "caution": "Some of these results are doubtful; see the notes after them.", "values": {"mean_linear_expansion_at_300_K_1e-6_per_K": 10.8, "expansion_by_axis_at_300_K_1e-6_per_K": {"a": 9.1, "b": 9.1, "c": 14.2}, "thermal_pressure_by_axis_at_300_K_MPa_per_K": {"a": 4.3, "b": 4.3, "c": 3.2}, "compliances_at_0_K_per_TPa": {"S11 + S12": 3.25, "S13": -1.52, "S33": 8.48}, "mean_linear_expansion_by_temperature_1e-6_per_K": {"100 K": 8.2, "200 K": 10.2, "300 K": 10.8, "400 K": 11.0, "500 K": 11.1, "700 K": 11.3, "1000 K": 11.5, "1300 K": null}, "mean_linear_expansion_from_300_to_1000_K_1e-6_per_K": 11.2, "fully_quasi_harmonic_expansion_at_300_K_1e-6_per_K": 11.5, "electrons_part_of_expansion_1e-6_per_K": 0.2, "mean_gruneisen_parameter_at_300_K": 1.83, "mean_frequency_by_third_of_the_modes_cm-1": {"lowest": 67, "middle": 118, "highest": 203}, "gruneisen_parameter_by_third_of_the_modes": {"lowest": 1.3, "middle": 2.3, "highest": 1.8}, "part_of_mean_expansion_by_third_of_the_modes_1e-6_per_K": {"lowest": 2.6, "middle": 4.6, "highest": 3.4}, "thermal_pressure_at_300_K_MPa_per_K": 3.6, "zero_point_swelling_percent_of_volume": 0.31, "volume_at_300_K_Å3_per_atom": 20.4, "density_at_300_K_g_per_cm3": 9.74, "static_bulk_modulus_GPa": 113, "bulk_modulus_at_0_K_GPa": 112, "bulk_modulus_at_300_K_GPa": 109, "heat_capacity_at_constant_pressure_at_300_K_J_per_K_mol_atoms": 24.6, "specific_heat_at_300_K_J_per_g_K": 0.205, "electrons_part_of_heat_capacity_J_per_K_mol_atoms": 0.2, "calculated_wavevectors": [{"at": "q = (0, 0, 1/4)", "percent_of_zone": 6.2, "modes_as_cm-1_and_gruneisen_parameter": [[12, 2.7], [12, 2.7], [20, 1.8], [34, 2.8], [34, 2.8], [49, 1.9], [53, 2.8], [53, 2.8], [63, 3.0], [63, 3.0], [63, 1.9], [66, 1.4], [94, 2.3], [97, 2.2], [103, 2.9], [103, 2.9], [104, 3.0], [104, 3.0], [113, 1.8], [116, 3.2], [116, 3.2], [117, 3.1], [117, 3.1], [131, 1.5], [148, 2.0], [159, 2.2], [172, 2.23], [177, 1.83], [210, 1.68], [210, 1.68], [212, 1.69], [212, 1.69], [215, 1.68], [215, 1.68], [216, 1.63], [216, 1.63]]}, {"at": "q = (1/4, 0, 1/4)", "percent_of_zone": 37.5, "modes_as_cm-1_and_gruneisen_parameter": [[44, 2.2], [46, 1.8], [47, 0.5], [50, 2.4], [56, 0.2], [57, 2.7], [58, 0.9], [61, 2.8], [79, 1.7], [79, 1.5], [90, 1.7], [92, 1.8], [94, 2.0], [98, 2.0], [105, 2.8], [105, 2.8], [108, 1.9], [117, 2.9], [117, 1.9], [117, 2.9], [128, 2.4], [131, 2.4], [134, 2.4], [140, 2.2], [141, 2.3], [149, 2.2], [156, 2.3], [158, 2.4], [221, 1.59], [221, 1.59], [224, 1.54], [226, 1.58], [226, 1.65], [228, 1.65], [229, 1.59], [230, 1.61]]}, {"at": "q = (1/2, 0, 1/4)", "percent_of_zone": 18.8, "modes_as_cm-1_and_gruneisen_parameter": [[39, -4.9], [48, -2.1], [61, 2.5], [62, 2.4], [64, 2.4], [64, 2.2], [66, 1.4], [67, 2.0], [86, 0.7], [89, 1.3], [94, 1.2], [101, 1.6], [102, 2.6], [103, 2.6], [110, 2.2], [112, 2.2], [116, 2.8], [117, 2.8], [120, 1.7], [121, 2.3], [126, 2.5], [126, 1.8], [136, 2.2], [137, 2.5], [141, 2.5], [144, 2.3], [149, 2.5], [152, 2.4], [232, 1.33], [233, 1.36], [235, 1.42], [236, 1.46], [239, 1.45], [239, 1.5], [240, 1.52], [241, 1.48]]}, {"at": "q = (1/4, 1/4, 1/4)", "percent_of_zone": 37.5, "modes_as_cm-1_and_gruneisen_parameter": [[43, -3.0], [44, -2.1], [64, 1.9], [66, 1.3], [71, 2.0], [71, 1.9], [75, 2.0], [76, 1.7], [88, 1.2], [89, 1.0], [94, 1.4], [95, 1.2], [107, 2.2], [107, 2.1], [109, 1.9], [111, 2.0], [114, 2.5], [114, 1.9], [124, 2.4], [129, 2.6], [129, 2.6], [130, 2.5], [136, 2.2], [137, 2.5], [140, 2.5], [145, 2.5], [145, 2.4], [148, 2.4], [223, 1.37], [225, 1.42], [227, 1.46], [228, 1.49], [243, 1.44], [243, 1.43], [246, 1.48], [246, 1.5]]}]}, "structure": {"cell": {"a": 4.268, "c": 15.354}, "sites": [["Y", "2a", 0, 0, 0], ["Y", "2b", 0, 0, 0.25], ["Pt", "4f", "1/3", "2/3", 0.1346], ["As", "4f", "1/3", "2/3", 0.6172]], "relaxed_in": "r²SCAN", "starting_structure": "a calculated one from the Materials Project"}, "ground_state": {"method": "r²SCAN", "program": "dft", "energy_above_hull_meV_per_atom": 0, "magnetic_order": "none"}, "notes_on_the_results": {"notes": ["The wavevectors were chosen by the learned potentials PET-MAD and PET-OMat, which give 7.2 and 11.0 × 10⁻⁶/K for the mean coefficient at 300 K, on structures that the potentials relaxed and DFT didn't. To judge by them, this set may miss the mean coefficient by 0.5 × 10⁻⁶/K, and an axis by 1.9.", "By 1300 K its length along an axis has changed by over 1.7%, beyond which this first-order theory isn't trusted. At face value, and if the crystal stays solid, its mean coefficient is 11.7 × 10⁻⁶/K at 1300 K, which isn't counted as a result.", "Modes with a negative Grüneisen parameter cancel 5% of what the rest adds to the mean coefficient.", "In DFT the crystal has no imaginary mode at the wavevectors that were calculated for these numbers, near the volume that zero-point motion gives it. The electrons are smeared by 0.25 eV, which can hide an instability that comes from states near the Fermi level. The crystal is stable throughout the zone in the learned potentials PET-MAD and PET-OMat, on structures that the potentials relaxed and DFT didn't. But in the learned potential PET-OMAD, which relaxes the structure in place of DFT, the crystal has an imaginary mode of 25i cm⁻¹ at rest or under a slight strain. None of the distortions that DFT tried, which a separate search in learned potentials chose and which were frozen in with nothing relaxed, lowers its energy by as much as 0.3 meV per atom. If it has a very soft mode after all, so few wavevectors miss what that adds.", "A separate calculation of its harmonic spectrum, by frozen waves, found no imaginary mode at its own wavevectors."]}, "run_times": {"this_property": ["The learned potential PET-OMAD, relaxation, and quasi-harmonic phonons in supercells (12-atom unit cell): 56 s on 4 vCPUs (Intel Xeon).", "The learned potential PET-MAD, relaxation, and quasi-harmonic phonons in supercells (12-atom unit cell): 69 s on 4 vCPUs (Intel Xeon).", "The learned potential PET-OMat, relaxation, and quasi-harmonic phonons in supercells (12-atom unit cell): 56 s on 4 vCPUs (Intel Xeon).", "The learned potential PET-MAD, search for soft phonons and shears in small supercells, with nothing relaxed (12-atom unit cell, 4 irreducible q-points): 24 s on 4 vCPUs (Intel Xeon).", "The learned potential PET-OMat, search for soft phonons and shears in small supercells, with nothing relaxed (12-atom unit cell, 4 irreducible q-points): 18 s on 4 vCPUs (Intel Xeon).", "r²SCAN single point, 16 runs: from 14 s (12 atoms, 300 k-points) to 1.8 min (24 atoms, 180 k-points) on 4 vCPUs (Intel Xeon), summing to 7.9 min.", "r²SCAN single point, 128 runs: from 8 s (12 atoms, 576 k-points) to 3.6 min (48 atoms, 64 k-points) on 16 vCPUs, summing to 2.9 h.", "Together these used 47 vCPU-hours."]}}